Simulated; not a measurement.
{"formula": "GaHf3N2", "space_group": "P6_3/mmc", "property": "optical response and colour of a metal", "method": {"name": "r²SCAN", "program": "dft", "known_error": "In our tests on 21 metals, its reflectance near 633 nm missed the measured one by 4 percentage points in the median, but by 19 to 28 in copper, TiN and AuAl₂, and in an earlier test by 38 in VN."}, "notes": ["The spectrum is that of independent particles, without local fields or spin–orbit coupling. The free electrons' damping isn't calculated, but taken as 0.1 eV. The transitions between bands are smeared by 0.1 eV, and their lifetimes, which would smooth peaks and dips, are left out.", "A reflectance is a flat surface's at normal incidence, and the colour is that of its mirror reflection in daylight. They and ε are means over polarisations. The film is free-standing and has that mean ε, and the sunlight is AM1.5G. The sphere is far smaller than the wavelength, and a value for a range is a mean over photon energy.", "The lowest plasmon is taken as the first energy at which ε₁ rises through zero with an ε₂ under 2, or under 5 if that zero is sharp. The strongest peak of energy loss can lie far higher. Over 8 eV ε₁ often grazes zero, so the plasmon can be many eV wide, and another zero could have counted. Its energy hasn't been tested against measurement."], "structure": {"cell": {"a": 3.181, "c": 19.28}, "sites": [["Ga", "2b", 0, 0, 0.25], ["Hf", "2a", 0, 0, 0], ["Hf", "4f", "1/3", "2/3", 0.1362], ["N", "4f", "1/3", "2/3", 0.5666]], "relaxed_in": "r²SCAN", "starting_structure": "a calculated one from the Open Quantum Materials Database"}, "values": {"unscreened_plasma_energy_of_free_electrons_eV": 3.18, "least_unscreened_plasma_energy_over_polarisations_eV": 2.99, "polarisation_of_plasmon_and_onset": "none, as they are those of the mean ε", "lowest_plasmon_eV": 15.81, "interband_onset_eV": null, "reflectance_percent": {"450 nm": 56, "550 nm": 63, "633 nm": 60, "650 nm": 61}, "permittivity_at_633_nm": {"ε1": -2.8, "ε2": 27}, "interband_ε2": {"0.5 eV": 42, "0.75 eV": 56, "1 eV": 35, "1.25 eV": 27, "1.5 eV": 34, "2 eV": 26, "3 eV": 12, "5 eV": 5.4}, "plasmonic_quality_−ε1/ε2_at_633_nm": 0.1, "colour_CIELAB": {"L*": 83, "a*": -5, "b*": 4, "C*": 6}, "sunlight_absorbed_by_an_opaque_piece_percent": 40, "daylight_through_a_10_nm_film_percent": 18, "width_of_hyperbolic_range_eV": 0.0, "absorption_of_a_small_sphere_in_water_um2_per_um3": {"400 to 700 nm": 15, "700 to 1350 nm": 4.2}, "mean_interband_ε2_from_800_to_2500_nm": 40}, "ground_state": {"method": "r²SCAN", "program": "dft", "energy_above_hull_meV_per_atom": 52, "magnetic_order": "none"}, "notes_on_the_results": {"notes": ["The free electrons' plasma energy is 3.18 eV (3.3 across c and 3.0 along c). The mean ε₁ first rises through zero at 0.42 eV, but with an ε₂ of 51 that is too damped to count as a plasmon. The lowest zero that is sharp, or has little loss, is the plasmon at 15.81 eV.", "Up to 8 eV, the mean ε₂ of the transitions between bands has local peaks of 57 at 0.7 eV and 34 at 1.5 eV. It is already over 1 at 0.3 eV, the lowest energy that is looked at, so no onset is given. A clear window, in which it stays under 1 just above the plasmon, is looked for only where the plasmon lies under 5 eV.", "At 633 nm, by axis, ε is −4.8 + 27i across c and 1.3 + 27i along c. Depending on the polarisation, it reflects 62% across c and 57% along c, a contrast of 4 points by the unrounded values.", "The absorption of a small sphere of it in water has no strong, clear peak between 0.5 and 5 eV, but rises to 61 μm² per μm³ by 5 eV. The sphere's plasmon needs ε₁ near −3.5 and a small ε₂.", "From 3.81 eV to 4.69 eV, ε₁ is negative for one polarisation and positive for another, and that is the widest of several such stretches. But to count as hyperbolic it has to be larger in size than ε₂ in both, and no such range is 0.05 eV wide. Within that stretch it comes nearest at 4.01 eV, where ε is −1.5 + 6.5i across c and 1.0 + 4.5i along c."]}, "run_times": {"this_property": ["r²SCAN single point with independent-particle optics (12 atoms, 588 k-points, 83 empty bands): 31 min on 4 vCPUs (AMD EPYC)."]}}